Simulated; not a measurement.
{"formula": "Ni3Pt2", "space_group": "Pm", "property": "orbital make-up of the electronic states", "method": {"name": "r²SCAN, with Löwdin's projections of the states", "program": "our DFT code", "known_error": "In our tests on 61 crystals, our DFT code and VASP agreed within 0.05 eV on a centre and 1 point on a share nine times in ten, but another choice of orbitals often changes a share by 10 to 60% of itself, and typically moves a centre by 0.1 eV, or by 0.3 for an early metal's d and 0.7 for a metal's p."}, "notes": ["Our DFT code projects the states on free atoms' orbitals, made orthogonal by Löwdin's method, and our own script averages over energy, so counts and shares are approximate.", "A shell's centre is the mean energy of the middle 80% of its filled states, over all its element's atoms, and its marks are the means around their 10% and 90% points. Its count includes its share of the bonds, so a formally empty shell has one too.", "Energies are from the Fermi level, and states are counted down to −12 eV. A shell may have gaps between its marks, so its centre is a mean and needn't be a level. Weight in a distant band can pull a mark far out, and the centre too.", "Densities of states are of both spins, and are converged to about 5%, except beside narrow peaks and in dips. Those at the Fermi level are averaged over about 0.1 eV, so beside a steep edge they take in its tail.", "The rest of the states lies in shells that aren't named, such as most elements' outer s, or in no orbital, as between the atoms. Most metals' empty p shells aren't projected on, so their neighbours' counts and shares take in part of that weight.", "These states are calculated without spin–orbit coupling, which would split Pt 5d.", "The remaining notes are on the crystal's structure and ground state.", "r²SCAN can give a metal moments that are too large, or that the real one lacks, and can choose the wrong order."], "structure": {"cell": {"a": 6.352, "b": 2.677, "c": 7.752, "beta": 104.13}, "sites": [["Ni", "1a", 0, 0, 0], ["Ni", "1a", 0.1817, 0, 0.6006], ["Ni", "1a", 0.3744, 0, 0.1835], ["Ni", "1a", 0.5627, 0, 0.7862], ["Ni", "1b", 0.0916, 0.5, 0.2758], ["Ni", "1b", 0.2815, 0.5, 0.8949], ["Pt", "1a", 0.7987, 0, 0.3882], ["Pt", "1b", 0.4622, 0.5, 0.4903], ["Pt", "1b", 0.6766, 0.5, 0.0732], ["Pt", "1b", 0.8905, 0.5, 0.7105]], "relaxed_in": "r²SCAN", "starting_structure": "a calculated one from the Alexandria database"}, "values": {"filled_shells": {"Ni 3d": {"electrons_per_atom": 8.7, "centre_eV": -2.25, "lower_mark_eV": -4.4, "upper_mark_eV": -0.7}, "Pt 5d": {"electrons_per_atom": 9.0, "centre_eV": -3.71, "lower_mark_eV": -6.1, "upper_mark_eV": -1.0}}, "states_at_the_fermi_level_per_eV_per_atom": 0.7, "mean_states_per_eV_per_atom_in_ranges_from_the_fermi_level": {"−1.5 to 0 eV": 1.57, "−0.3 to 0 eV": 0.79, "0 to 0.3 eV": 0.81, "0 to 1.5 eV": 0.64}, "shares_at_the_fermi_level_percent": {"Ni 3d": 63, "Pt 5d": 24, "the rest": 13}, "states_at_the_fermi_level_per_eV_per_atom_of_its_element": {"Ni 3d": 0.74, "Pt 5d": 0.42}}, "ground_state": {"method": "r²SCAN", "program": "our DFT code", "energy_above_hull_meV_per_atom": 35, "magnetic_order": "ferromagnetic"}, "notes_on_the_results": {"notes": ["Within 1.5 eV of the Fermi level the density of states, per eV and atom and averaged over about 0.1 eV, is highest (2.32) at −1.45 eV. Within 1.5 eV of the Fermi level it is lowest (0.28) at the upper end of that range."]}, "run_times": {"this_property": ["Our DFT code, r²SCAN single point with density of states (10 atoms, 390 k-points, 2,376-point k-mesh for the density of states, spin-polarised): 5.5 min on 16 vCPUs (AMD EPYC)."]}}